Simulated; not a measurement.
{"formula": "GaSb", "space_group": "F-43m", "property": "a dopant's or impurity's charge states, levels and formation energy", "of": {"defect": "S on Sb's site"}, "series": ["Guests on Sb's site in GaSb (F-43m)", "S on Sb's site in different crystals"], "results": {"r²SCAN+rVV10": {"method": {"name": "r²SCAN+rVV10 supercell at one k-point, searched from several starting structures in PBEsol, corrected for its size, and set against HSE06's band edges", "program": "VASP 6.6.1 for the supercells and the alignment of the band edges, and our DFT code for the host's permittivities, gap in HSE06 and competing phases, with our own scripts for the search, the relaxations and the size correction", "known_error": "As it's run here, 16 levels of single donors were 0.12 eV from measured ones on average, or 39% of their mean depth. It gave no value for 4 more, which may be the harder ones. The tests of the method as it's run here weren't blind: the calculation, and our rules for which values count, were refined after results on those cases had been seen, though nothing was fitted to them. With earlier builds and no larger supercell, a blind test missed our pass mark on 20 donors, whose depths were 0.15 eV from measured ones on average (75% of the mean depth). Formation energies were checked only for 8 interstitial 3d metals in Si, and were 0.43 eV (16%) from measured ones on average, and mostly too low.", "formation_energies": "They are VASP's, all lowered by 0.03 eV, which is our DFT code's difference from it on single points at a charge of +1, each with its own elements. That is because VASP's PAW files here are lighter."}, "values": {"host_band_gap_in_HSE06_eV": 0.88, "stable_charges": [1, 0], "further_charges_may_be_stable": true, "transition_levels": [{"charges": "+1/0", "above_valence_band_eV": null, "below_conduction_band_eV": null}], "formation_energy_with_fermi_level_at_valence_band_top_eV": {"+1": 0.75, "0": 1.47, "-1": 2.66}, "formation_energy_with_fermi_level_in_mid_gap_eV": 1.19, "growth_for_these_energies": {"favours_the_defect": "most", "chemical_potentials_from_elements_at_0_K_eV": {"S": -1.13, "Sb": 0.0}, "in_equilibrium_with": ["solid GaS from the Materials Project"]}, "unpaired_electrons": {"+1": 0, "0": 1}}, "bader_charges": {"method": "Bader's partition of r²SCAN+rVV10's density in our DFT code, on VASP's structures and spins, in units of e. They are usually much smaller than formal charges.", "by_the_cell's_charge": {"+1": {"guest": -0.92, "atom_that_it_replaces": -0.37, "nearest_neighbours": [{"element": "Ga", "count": 4, "mean_charge": 0.55, "in_the_perfect_crystal": 0.37}]}, "0": {"guest": -0.91, "atom_that_it_replaces": -0.37, "nearest_neighbours": [{"element": "Ga", "count": 4, "mean_charge": 0.51, "in_the_perfect_crystal": 0.37}]}}}, "second_code": {"method": "Our DFT code repeated the stable states in r²SCAN+rVV10 as single points on VASP's structures and spins, with its own PAW files and its own energies of the elements. It then searched each for a lower electronic state, with the spin free and the atoms held. The structures, the band edges, any change in a larger supercell and any hydrogen-like estimate are taken from the first calculation, so those aren't checked.", "formation_energy_from_the_elements_in_mid_gap": {"VASP_eV": 0.09, "dft_eV": 0.06}, "search_by_charge": {"+1": "It found no state more than 0.05 eV lower.", "0": "It found no state more than 0.05 eV lower."}}}, "HSE06": {"method": {"name": "HSE06 supercell at one k-point, with the atoms relaxed from where r²SCAN+rVV10 left them after a search in PBEsol, and corrected for its size", "program": "Our DFT code, after the semilocal runs in VASP 6.6.1, with our own scripts for the search, the relaxations and the size correction", "known_error": "As it's run here, 19 levels of single donors were 0.10 eV from measured ones on average, or 32% of their mean depth. It gave no value for 1 more, which may be the harder ones. The tests of the method as it's run here weren't blind: the calculation, and our rules for which values count, were refined after results on those cases had been seen, though nothing was fitted to them. With an earlier build of VASP, no larger supercell and the atoms held, a blind test missed our pass mark on 20 donors, whose depths were 0.13 eV from measured ones on average (59% of the mean depth)."}, "values": {"host_band_gap_eV": 0.88, "stable_charges": [1, 0], "transition_levels": [{"charges": "+1/0", "above_valence_band_eV": 0.81, "below_conduction_band_eV": 0.07}]}}, "DD-RSH-CAM": {"method": {"name": "DD-RSH-CAM supercell at one k-point, with the atoms relaxed from where r²SCAN+rVV10 left them after a search in PBEsol, and corrected for its size", "program": "Our DFT code, after the semilocal runs in VASP 6.6.1, with our own scripts for the search, the relaxations and the size correction", "known_error": "As it's run here, 20 levels of single donors were 0.15 eV from measured ones on average, or 50% of their mean depth, and mostly too deep. The tests of the method as it's run here weren't blind: the calculation, and our rules for which values count, were refined after results on those cases had been seen, though nothing was fitted to them. With an earlier build of VASP, no larger supercell and the atoms held, a blind test missed our pass mark on 17 donors, whose depths were 0.19 eV from measured ones on average (79% of the mean depth)."}, "values": {"host_band_gap_eV": 1.01, "stable_charges": [1, 0], "transition_levels": [{"charges": "+1/0", "above_valence_band_eV": 0.77, "below_conduction_band_eV": 0.24}], "capture_of_a_carrier": {"charge_before": 0, "captures": "hole", "zero_phonon_line_eV": 0.77, "relaxation_energy_eV": 0.08, "mean_phonon_energy_meV": null, "huang_rhys_factor": null, "classical_barrier_to_nonradiative_capture_eV": null, "emission_peak_if_radiative_eV": 0.69, "emission_width_at_300_K_eV": 0.15}}}}, "agreement": "The functionals r²SCAN+rVV10, HSE06 and DD-RSH-CAM agree that this defect can turn positive (a donor level), and that it is stable at a charge of +1 and 0. A level counts here however deep it is, and needn't dope the crystal. Further charges may be stable in r²SCAN+rVV10. The one level that can be compared is (+1/0): HSE06 and DD-RSH-CAM put it 92% and 76% of the way up their gaps, and differ by 16% of the gap. Levels that aren't settled in r²SCAN+rVV10 are left out of this comparison, and may differ more. These results aren't independent: the hybrids start from r²SCAN+rVV10's structures and spins, or from each other's, and try no other charge, and r²SCAN+rVV10 takes HSE06's band edges.", "formation_energy_from_the_elements_in_mid_gap": {"about": "The guest comes from its element at 0 K, and any atom that it replaces returns to its own, so no compound limits their chemical potentials. The Fermi level is in the middle of HSE06's gap, and each method has its own lowest charge there. The elements have r²SCAN's structures and magnetic orders in each method, but for weak moments and moves worth under 0.05 eV, and any change that r²SCAN found in a larger supercell is added in each. Unless it's noted otherwise, the r²SCAN and rev-vdW-DF2 values are VASP's, shifted by our DFT code's difference from it on single points in r²SCAN. The HSE06 value comes from the same code and supercells as its levels, with no dispersion forces. The rev-vdW-DF2 value comes from single points in VASP on r²SCAN's structures and spins, at each charge within 0.5 eV of the lowest in r²SCAN. HSE06's and rev-vdW-DF2's formation energies haven't been checked against measurements.", "r²SCAN+rVV10": {"program": "VASP, shifted towards our DFT code", "charge": 1, "energy_eV": 0.06}, "HSE06": {"program": "our DFT code", "charge": 1, "energy_eV": 0.09, "by_charge_with_fermi_level_at_valence_band_top_eV": {"+1": -0.34, "0": 0.47}}, "rev-vdW-DF2": {"program": "VASP, shifted towards our DFT code", "charge": 1, "energy_eV": -0.18}, "agreement": {"on_the_sign": "too near zero to tell", "spread_eV": 0.27, "spread_as_percent_of_the_mean_size": 245}}, "explaining_quantities": {"about": "These are for the first supercell, and the charges that came out stable, except those whose energy is only an estimate. Each functional relaxes from the last one's structure, and stops once it's predicted to gain under 8 meV more (16 in r²SCAN, after its first step), so distances may be a few hundredths of an Å off its own minimum, or still the last one's. One k-point can split bonds that should be equal, by as much as 6% for a soft centre in a narrow gap, and so a splitting of that size doesn't show a real distortion. A guest's move off its site may be false too. Orbitals are Kohn–Sham ones at the supercell's one k-point, which misses the band edges, and count from that functional's own valence-band top with no correction for the cell's charge, so they aren't transition levels. The nearest atoms needn't all be bonded.", "host_band_edges_on_r²SCAN+rVV10's_structure_with_the_mean_potentials_aligned": {"r²SCAN+rVV10": {"valence_band_top_eV": 0.0, "conduction_band_bottom_eV": 0.5}, "HSE06": {"valence_band_top_eV": -0.2, "conduction_band_bottom_eV": 0.67}}, "host_static_permittivity_in_r²SCAN_principal_values": [16.3, 16.3, 16.3], "r²SCAN+rVV10": {"moments_and_shares": "within VASP's atomic spheres", "nearest_atoms_of_the_replaced_atom_Å": {"Ga": [2.64, 2.64, 2.64, 2.64]}, "by_charge": {"+1": {"no_atom_moved_in_this_functional": true, "nearest_atoms_Å": {"Ga": [2.51, 2.54, 2.56, 2.59]}, "guest_off_its_site_Å": 0.02, "largest_move_of_a_host_atom_Å": 0.11, "the_cell's_moment_μB": 0, "highest_filled_orbital": {"eV": -0.22, "percent_on_the_guest": 1}, "lowest_empty_orbital": {"eV": 0.63, "percent_on_the_guest": 13}}, "0": {"no_atom_moved_in_this_functional": true, "nearest_atoms_Å": {"Ga": [2.49, 2.5, 2.52, 2.53]}, "guest_off_its_site_Å": 0.0, "largest_move_of_a_host_atom_Å": 0.16, "the_cell's_moment_μB": 1, "moment_on_the_guest_μB": 0.09, "highest_filled_orbital": {"eV": 0.54, "percent_on_the_guest": 13}, "lowest_empty_orbital": {"eV": 0.77, "percent_on_the_guest": 12}}}}, "HSE06": {"moments_and_shares": "Hirshfeld's and Voronoi's, in our DFT code", "nearest_atoms_of_the_replaced_atom_Å": {"Ga": [2.64, 2.64, 2.64, 2.64]}, "by_charge": {"+1": {"no_atom_moved_in_this_functional": true, "nearest_atoms_Å": {"Ga": [2.51, 2.54, 2.56, 2.59]}, "guest_off_its_site_Å": 0.02, "largest_move_of_a_host_atom_Å": 0.11, "the_cell's_moment_μB": 0, "highest_filled_orbital": {"eV": -0.28, "percent_on_the_guest": 1}, "lowest_empty_orbital": {"eV": 1.05, "percent_on_the_guest": 11}}, "0": {"no_atom_moved_in_this_functional": true, "nearest_atoms_Å": {"Ga": [2.49, 2.5, 2.52, 2.53]}, "guest_off_its_site_Å": 0.0, "largest_move_of_a_host_atom_Å": 0.16, "the_cell's_moment_μB": 1, "moment_on_the_guest_μB": 0.12, "highest_filled_orbital": {"eV": 0.71, "percent_on_the_guest": 11}, "lowest_empty_orbital": {"eV": 1.18, "percent_on_the_guest": 10}}}}, "DD-RSH-CAM": {"moments_and_shares": "Hirshfeld's and Voronoi's, in our DFT code", "nearest_atoms_of_the_replaced_atom_Å": {"Ga": [2.64, 2.64, 2.64, 2.64]}, "by_charge": {"+1": {"no_atom_moved_in_this_functional": true, "nearest_atoms_Å": {"Ga": [2.51, 2.54, 2.56, 2.59]}, "guest_off_its_site_Å": 0.02, "largest_move_of_a_host_atom_Å": 0.11, "the_cell's_moment_μB": 0, "highest_filled_orbital": {"eV": -0.25, "percent_on_the_guest": 1}, "lowest_empty_orbital": {"eV": 1.03, "percent_on_the_guest": 11}}, "0": {"no_atom_moved_in_this_functional": true, "nearest_atoms_Å": {"Ga": [2.49, 2.5, 2.52, 2.53]}, "guest_off_its_site_Å": 0.0, "largest_move_of_a_host_atom_Å": 0.16, "the_cell's_moment_μB": 1, "moment_on_the_guest_μB": 0.12, "highest_filled_orbital": {"eV": 0.7, "percent_on_the_guest": 11}, "lowest_empty_orbital": {"eV": 1.16, "percent_on_the_guest": 10}}}}}, "structure": {"host": {"relaxed_in": "r²SCAN+rVV10", "relaxed_by": "our DFT code", "cell": {"a": 6.105}, "sites": [["Ga", "4a", 0, 0, 0], ["Sb", "4c", 0.25, 0.25, 0.25]], "starting_structure": "a calculated one from the Materials Project"}, "defect_in_r²SCAN+rVV10": {"supercell_vectors_Å": [[9.157, 0.0, -9.157], [0.0, 9.157, -9.157], [9.157, 9.157, 0.0]], "the_16_nearest_atoms_from_the_guest_by_charge_Å": {"+1": [["Ga", -1.46, -1.44, -1.46], ["Ga", 1.47, -1.44, 1.48], ["Ga", 1.47, 1.5, -1.47], ["Ga", -1.48, 1.52, 1.49], ["Sb", -3.02, -3.01, 0.02], ["Sb", 0.02, -3.01, -3.02], ["Sb", 3.03, -3.01, -0.02], ["Sb", -0.02, -3.01, 3.03], ["Sb", -3.03, 0.05, -3.03], ["Sb", 3.03, 0.0, -3.03], ["Sb", -3.04, 0.0, 3.04], ["Sb", 3.04, 0.05, 3.04], ["Sb", -0.02, 3.06, -3.04], ["Sb", 3.04, 3.06, 0.02], ["Sb", -3.04, 3.06, -0.02], ["Sb", 0.02, 3.07, 3.05]], "0": [["Ga", 1.43, -1.46, 1.42], ["Ga", -1.44, -1.46, -1.44], ["Ga", 1.47, 1.42, -1.48], ["Ga", -1.49, 1.43, 1.47], ["Sb", 3.02, 0.01, 3.01], ["Sb", -0.01, -3.03, 3.02], ["Sb", 3.03, -3.02, -0.02], ["Sb", -3.03, 0.01, -3.03], ["Sb", 0.02, -3.03, -3.02], ["Sb", -3.02, -3.03, 0.02], ["Sb", 3.03, 3.03, -0.02], ["Sb", -0.02, 3.03, 3.03], ["Sb", 0.02, 3.03, -3.03], ["Sb", -3.03, 3.04, 0.01], ["Sb", -3.04, 0.0, 3.05], ["Sb", 3.05, -0.01, -3.04]]}}}, "notes": {"on all the methods": ["Charges from +1 to −1 were calculated, in a supercell of 54 atoms whose images lie 12.9 Å apart. There, at one mean-value k-point, away from Γ, VASP relaxed 35 defect structures with PBEsol, and then, with r²SCAN+rVV10, the best at each charge that the defect held. A relaxation stops, often at its first step in the second functional, once it is predicted to gain under 4 meV more in the first or 8 meV in the second (16 after its first step), and that gain is counted. One that runs out of steps may have up to 50 meV left. The size correction (after Kumagai and Oba) uses a static permittivity of 16.3. Across a direct gap of only 0.53 eV that permittivity may be too large, and so the correction too small. Of the structures in PBEsol, 20 began from random distortions, at charges of +1, 0 and −1. Where PBEsol left other forms near the best there, the lowest few were relaxed in r²SCAN+rVV10 too. Last, four in PBEsol began from the best structure of a nearby charge. That stage found no clearly lower state that is counted.", "With r²SCAN+rVV10, VASP also ran the states that are stable or nearly so in a larger supercell, of 128 atoms whose images lie 17.3 Å apart, but at a charge of 0, a carrier that was held in the first cell didn't stay localised there by our test, which can be too strict. So they all keep the first cell's energies, of which that state's is less sure than usual.", "At a charge of −1 the extra electrons spread widely from each of the search's usual starting structures that settled in PBEsol, whose conduction band lies too low. So four distorted starting structures were relaxed again at a k-point where that band lies 0.35 eV higher. The lowest structure that kept those electrons localised was relaxed in r²SCAN+rVV10 at the usual k-point, and kept them there too.", "Only the nearest neighbours are listed, so longer bonds may be left out.", "Every value leaves out spin–orbit coupling, which in r²SCAN+rVV10 narrows the host's gap by 0.22 eV (42%).", "The host was relaxed with its symmetry kept. On a coarser k-mesh that both codes took, VASP's gap with the supercell's PAW files differs from our DFT code's in HSE06 by +0.007 eV (+0.8%), and in DD-RSH-CAM by +0.060 eV (+5.9%). The conduction-band bottom is set by our DFT code's gap, so depths below it from VASP's cells would change by as much against VASP's own.", "DD-RSH-CAM's share of exact exchange comes from the electronic permittivity in r²SCAN, and wasn't made self-consistent. Fitted to the screening in the random-phase approximation on r²SCAN's bands, its inverse range is 1.16 Å⁻¹.", "The search can still miss a lower structure. In 91 settled defects of a random sample, twelve further random starting structures at each charge that they held lowered the least energy at some Fermi level by over 0.1 eV in 11, in r²SCAN's first supercell. The median of those falls was 0.4 eV (17% of the gap), and the largest 1.9 eV. Counting unstable charges too, 27 of 424 states fell by over 0.1 eV. This record's values include no such further random structures.", "These energies are the first supercell's alone, at one k-point. ", "To scale any error here, 0.1 eV is 11% of this crystal's gap in HSE06. The tests and other runs of ours that the methods' notes cite mostly used earlier builds of the programs."], "on r²SCAN+rVV10": ["Aligned by the mean electrostatic potential, HSE06's valence-band top lies 0.20 eV below r²SCAN+rVV10's, and its conduction-band bottom 0.18 eV above r²SCAN+rVV10's, whose gap is 0.50 eV with the supercell's settings. Unless it is said below, a deep level stays put while those edges move, so its depth changes by that edge's shift.", "It isn't clear whether one of its orbitals shifts with a band edge from r²SCAN to HSE06, which leaves its donor level and its acceptor level unsettled.", "At a charge of +1, it has 4 Ga at 2.51 to 2.59 Å, where Sb had 4 Ga at 2.64 Å. At a charge of 0, with one unpaired electron and 49% of the atoms' spin on one S and three Ga, it has 4 Ga at 2.49 to 2.53 Å, where Sb had 4 Ga at 2.64 Å.", "At a charge of −1 it or the atoms near it can rearrange, but the best such structure that was found misses being stable by 0.31 eV where it comes nearest: it has 4 Ga at 2.43 to 2.90 Å, where Sb had 4 Ga at 2.64 Å, and lies 0.9 Å off the site.", "The following capture's numbers are only for information, and aren't settled, since a carrier didn't stay localised in the larger supercell. At a charge of 0 the defect can capture a hole from the valence-band top, which frees 0.72 eV. The atoms then move, by 1.7 amu^½ Å in mass-weighted distance, and give 0.10 eV to phonons, so the emission peaks at 0.62 eV. By the forces that set off that motion, the phonons' mean energy is 20 meV, and so the Huang–Rhys factor is 4.9. That makes the band 0.11 eV wide at half its height in the cold, and 0.17 eV at 300 K. The two states' parabolas cross 0.95 eV up, which is the classical barrier to capture without light. Any error in HSE06's gap passes into these energies.", "These further numbers aren't settled. At a charge of 0 the search for a trapped electron found one that is bound by 0.11 eV, but only 13% of it lies on its leading atom. The distortion that traps the electron costs 0.10 eV, so that its light would peak at 0.67 eV.", "These numbers aren't settled, and are only for information. Counted from the valence-band top, the runs put the level (+1/0) at 0.72 eV.", "The chemical potentials rest on energies at 0 K in r²SCAN+rVV10, by our DFT code, of the elements, the host and any competing phases, each relaxed within its symmetry and searched for lower magnetic states in small cells. Those phases were picked from lists of known and predicted crystals by earlier calculations and learned potentials' estimates, so one may have been missed. Unmeasured cells that seem to be only the host with a little of the guest weren't counted.", "The formation energy depends only on the difference between the two chemical potentials, and other pairs may give the same."], "on HSE06": ["Our DFT code then relaxed the perfect cell and three of the defect's structures in HSE06, on the same lattice but without dispersion forces. The perfect cell's atoms hardly moved. The valence-band top is the perfect cell's highest level, moved by HSE06's step from its k-point to the true top, and the gap of 0.9 eV is HSE06's by our DFT code.", "At each structure's end our DFT code searched for a lower electronic state, with the net spin free. The atoms were held in that search, so it can miss a state that is lower only once they have moved. For the states that count it found none more than 0.03 eV lower.", "As the Fermi level rises through the gap, the defect's charge goes from +1 to 0. (+1/0) lies 0.81 eV above the valence-band top and 0.07 eV below the conduction-band bottom. No negative state was found to be stable in the gap (though the crossing (0/−1) lies only 0.30 eV inside the conduction band).", "Counting from the valence-band top, the study from r²SCAN+rVV10's energies, in the same gap, has (+1/0) at 0.72 eV. Not all of that study's levels are settled.", "At a charge of +1, it has 4 Ga at 2.51 to 2.59 Å, where Sb had 4 Ga at 2.64 Å. At a charge of 0, with one unpaired electron and 57% of the atoms' spin on one S, four Ga and two Sb, it has 4 Ga at 2.49 to 2.53 Å, where Sb had 4 Ga at 2.64 Å.", "At a charge of −1 it can rearrange, but the best such structure that was found misses being stable by 0.30 eV where it comes nearest: it has 4 Ga at 2.42 to 2.87 Å, where Sb had 4 Ga at 2.64 Å, and lies 0.8 Å off the site.", "The defect's own relaxation in HSE06 gained 0.00 eV at +1, 0.00 eV at 0 and 0.02 eV at −1."], "on DD-RSH-CAM": ["Our DFT code then relaxed the perfect cell and three of the defect's structures in DD-RSH-CAM, on the same lattice but without dispersion forces. The perfect cell's atoms hardly moved. The valence-band top is the perfect cell's highest level, moved by DD-RSH-CAM's step from its k-point to the true top, and the gap of 1.0 eV is DD-RSH-CAM's by our DFT code. DD-RSH-CAM's share of exact exchange falls from 100% at short range to 7% at long range, which is the inverse of the crystal's electronic permittivity, and is half way between at 0.4 Å.", "At each structure's end our DFT code searched for a lower electronic state, with the net spin free. The atoms were held in that search, so it can miss a state that is lower only once they have moved. For the states that count it found none more than 0.03 eV lower.", "As the Fermi level rises through the gap, the defect's charge goes from +1 to 0. (+1/0) lies 0.77 eV above the valence-band top and 0.24 eV below the conduction-band bottom. No negative state was found to be stable in the gap (though the crossing (0/−1) lies only 0.14 eV inside the conduction band).", "Counting from the valence-band top, the study from r²SCAN+rVV10's energies, in HSE06's gap of 0.9 eV, has (+1/0) at 0.72 eV. That puts (+1/0) 0.16 eV below HSE06's conduction-band bottom. Not all of that study's levels are settled.", "At a charge of +1, it has 4 Ga at 2.51 to 2.59 Å, where Sb had 4 Ga at 2.64 Å. At a charge of 0, with one unpaired electron and 52% of the atoms' spin on one S, three Ga and two Sb, it has 4 Ga at 2.49 to 2.53 Å, where Sb had 4 Ga at 2.64 Å.", "At a charge of −1 it can rearrange, but the best such structure that was found misses being stable by 0.14 eV where it comes nearest: it has 4 Ga at 2.41 to 2.84 Å, where Sb had 4 Ga at 2.64 Å, and lies 0.8 Å off the site.", "The defect's own relaxation in DD-RSH-CAM gained 0.00 eV at +1, 0.00 eV at 0 and 0.03 eV at −1.", "At a charge of 0 the defect can capture a hole from the valence-band top, which frees 0.77 eV. The atoms then move, by 1.7 amu^½ Å in mass-weighted distance, and give 0.08 eV to phonons, so the emission peaks at 0.69 eV. They relax too little within the cell for the phonons' energy to be told from noise, but by a classical estimate the band is 0.15 eV wide at half its height at 300 K. As it came, that energy is 21 meV, for a Huang–Rhys factor of 3.9, which is only for information. The two states' parabolas cross 1.4 eV up, which is the classical barrier to capture without light. Any error in DD-RSH-CAM's gap passes into these energies. With so little relaxation the barrier can't be told from noise either. This hybrid's light, as it's calculated here, wasn't checked against measurement. In r²SCAN+rVV10 a carrier at a charge of 0 didn't stay localised in the larger supercell. The hybrid wasn't run there, so the first cell's small size may be what holds its own, and this capture's numbers are less sure. This capture's relaxation rests on one k-point in the first supercell, and has no usable check on more. "]}, "run_times": ["HSE06 single point, with a search for lower states, in our DFT code (54 atoms): 175 s on 8 vCPUs (AMD EPYC).", "HSE06 relaxation, with a search for lower states, in our DFT code, 4 runs (54 atoms): 77 to 530 s each on 8 vCPUs (AMD EPYC).", "HSE06 band edges of the host in our DFT code (2 atoms): 7 s on 16 vCPUs (AMD EPYC).", "DD-RSH-CAM single point, with a search for lower states, in our DFT code, 2 runs (54 atoms): 206 to 216 s each on 8 vCPUs (AMD EPYC, Intel Xeon).", "DD-RSH-CAM relaxation, with a search for lower states, in our DFT code, 4 runs (54 atoms): 134 to 660 s each on 8 vCPUs (AMD EPYC).", "DD-RSH-CAM band edges of the host in our DFT code (2 atoms): 6 s on 16 vCPUs (AMD EPYC).", "HSE06 single point of a reference in our DFT code, 2 runs (2 to 32 atoms): 18 to 44 s each on 8 vCPUs (AMD EPYC).", "r²SCAN+rVV10 single point, with a search for lower states, in our DFT code, 3 runs (54 atoms): 44 to 106 s each on 8 vCPUs (AMD EPYC, Intel Xeon).", "r²SCAN+rVV10 single point of a reference in our DFT code, 2 runs (2 to 32 atoms): 5 to 8 s each on 8 vCPUs (Intel Xeon)."]}